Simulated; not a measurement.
{"formula": "BaO", "space_group": "P6_3/mmc", "property": "effective masses", "method": {"name": "r²SCAN without spin–orbit coupling or phonons, as the bare bands' conductivity masses, averaged over each edge's carriers at 300 K", "program": "The DFT code and BoltzTraP2 26.3.1", "known_error": "We have no test on bands as narrow as its holes', whose masses depend strongly on the functional, and whose real carriers often hop as small polarons, while in our tests the electrons' masses of 12 semiconductors were 8% off HSE06's."}, "notes": ["A carrier's mass is the harmonic mean over directions.", "The distance to the next band is the least at one k-point, among the states within 0.1 eV of the edge.", "Coordinates of k are in the reciprocal axes of the conventional cell.", "The remaining notes are on the crystal's structure and ground state.", "The gap in r²SCAN is typically 20 to 30% too narrow, by our tests."], "values": {"electron_mass_mₑ": 0.65, "electron_masses_by_direction_mₑ": {"in the ab plane": 0.63, "along c": 0.67}, "electron_density_of_states_mass_mₑ": 1.4, "effective_density_of_conduction_states_at_300_K_per_cm3": 4.2e+19, "conduction_bottom_at": "M", "distance_to_the_next_conduction_band_eV": 0.0, "hole_mass_mₑ": 4.1, "hole_masses_by_direction_mₑ": {"in the ab plane": 4.0, "along c": 4.4}, "hole_density_of_states_mass_mₑ": 9.2, "effective_density_of_valence_states_at_300_K_per_cm3": 7e+20, "valence_top_at": "near k = (0.38, 0.25, 0)", "distance_to_the_next_valence_band_eV": 0.0}, "measured": ["Measured on BaO (phase not stated): electron mass 0.86 m_e (500 to 700 K, polaron, Hall mobility).", "Measured on BaO (phase not stated): electron mass 0.59 m_e (600 K, Hall mobility)."], "structure": {"cell": {"a": 3.865, "c": 52.048}, "sites": [["Ba", "2a", 0, 0, 0], ["Ba", "2c", "1/3", "2/3", 0.25], ["Ba", "4e", 0, 0, 0.1252], ["Ba", "4f", "1/3", "2/3", 0.0626], ["Ba", "4f", "1/3", "2/3", 0.6874], ["O", "4e", 0, 0, 0.2184], ["O", "4f", "1/3", "2/3", 0.1563], ["O", "4f", "1/3", "2/3", 0.531], ["O", "4f", "1/3", "2/3", 0.5942]], "relaxed_in": "r²SCAN", "starting_structure": "a calculated one from the Materials Project"}, "ground_state": {"method": "r²SCAN", "program": "dft", "energy_above_hull_meV_per_atom": 10, "magnetic_order": "none"}, "notes_on_the_results": {"notes": ["The valence band comes within 0.02 eV of its top at M too.", "The remaining notes are on the crystal's structure and ground state.", "The crystal's relaxation began in space group Pbcm with 64 atoms in the primitive cell, and ended within 0.03 Å of the higher symmetry of space group P6_3/mmc.", "The crystal lies 10 meV per atom above another structure of this formula, a measured one (COD 9008599) in space group Fm-3m."]}, "run_times": {"this_property": ["r²SCAN single point with band energies, 6 runs (32 atoms, 36 k-points): from 11 s (bands at 16 k-points) to 3.7 min (bands at 320 k-points) on 16 vCPUs, summing to 6.8 min.", "r²SCAN single point with band energies (32 atoms, 36 k-points, bands at 1 k-point): 16 s on 4 vCPUs (Intel Xeon).", "BoltzTraP2, band interpolation and Boltzmann transport (32 atoms, 24 bands, 343 irreducible k-points): 40 s on 4 vCPUs (Intel Xeon).", "Together these used 1.9 vCPU-hours."]}}